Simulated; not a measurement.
{"formula": "SrCaMn(PO4)2", "space_group": "P-1", "property": "orbital make-up of the electronic states", "method": {"name": "r²SCAN+U (U = 1.7 eV on Mn), with Löwdin's projections of the states", "program": "our DFT code", "known_error": "In our tests on eleven compounds of Cr to Ni, VASP's U, which acts on other orbitals than our DFT code's, gave the d states 1 to 9 points more of the valence edge, in one made the lowest empty state another band's, and moved the d states' centre up by up to 0.4 eV and the anion's p down by up to 0.6 in the five where those were compared, while another choice of orbitals often changes a share by 10 to 60% of itself."}, "notes": ["Our DFT code projects the states on free atoms' orbitals, made orthogonal by Löwdin's method, and our own script averages over energy, so counts and shares are approximate.", "A shell's centre is the mean energy of the middle 80% of its filled states, over all its element's atoms, and its marks are the means around their 10% and 90% points. Its count includes its share of the bonds, so a formally empty shell has one too.", "What a shell has below the lowest energy that is counted, as in the 2s bands of N, O and F, is left out, so its count can be short.", "Energies are from the valence-band top, and states are counted down to −12 eV. A shell may have gaps between its marks, so its centre is a mean and needn't be a level. Weight in a distant band can pull a mark far out, and the centre too.", "The U lowers the filled states of the shell that it acts on and raises the empty ones, so these figures depend on its size.", "The shares of the highest filled and the lowest empty state are means over any states that are degenerate with them. Those within 0.3 eV can differ, since a flatter band nearby can outweigh that state.", "The empty d shells of Sr and Ca are projected on for the shares, and not for the counts.", "The d shells of Sr and Ca are wide enough to take in part of the neighbours' states, so their weight in the filled states can be too high.", "The remaining notes are on the crystal's structure and ground state.", "In our tests on oxides of divalent Mn or Ni, the gap in r²SCAN with a U was mostly too narrow, by up to 1.8 eV.", "r²SCAN+U can choose the wrong magnetic order, or give one to a crystal that really has none."], "caution": "Some of these results are doubtful; see the notes after them.", "values": {"filled_shells": {"Mn 3d": {"electrons_per_atom": 5.2, "centre_eV": -2.1, "lower_mark_eV": -4.7, "upper_mark_eV": -0.2}, "P 3p": {"electrons_per_atom": 1.0, "centre_eV": -5.74, "lower_mark_eV": -6.4, "upper_mark_eV": -3.6}, "O 2p": {"electrons_per_atom": 5.1, "centre_eV": -3.49, "lower_mark_eV": -6.6, "upper_mark_eV": -1.3}}, "shares_within_0.3_eV_of_the_valence_band_top_percent": {"Mn 3d": 51, "O 2p": 43, "P 3p": 1, "the rest": 4}, "shares_within_0.3_eV_of_the_conduction_band_bottom_percent": {"Mn 3d": 10, "O 2p": 4, "Ca 3d": 3, "Sr 4d": 3, "P 3p": 1, "the rest": 79}, "shares_of_the_highest_filled_state_percent": {"Mn 3d": 49, "O 2p": 46, "P 3p": 1, "the rest": 4}, "shares_of_the_lowest_empty_state_percent": {"Mn 3d": 6, "Sr 4d": 3, "Ca 3d": 3, "O 2p": 2, "P 3p": 1, "the rest": 86}}, "structure": {"cell": {"a": 5.67, "b": 6.88, "c": 9.527, "alpha": 108.96, "beta": 101.29, "gamma": 98.74}, "sites": [["Sr", "2i", 0.2342, 0.1936, 0.4392], ["Ca", "2i", 0.4863, 0.5765, 0.8349], ["Mn", "2i", 0.1326, 0.8369, 0.0598], ["P", "2i", 0.1192, 0.5881, 0.2851], ["P", "2i", 0.3356, 0.0344, 0.7984], ["O", "2i", 0.0838, 0.427, 0.1194], ["O", "2i", 0.1096, 0.4545, 0.6574], ["O", "2i", 0.1222, 0.9639, 0.8654], ["O", "2i", 0.1682, 0.8094, 0.2779], ["O", "2i", 0.2358, 0.0049, 0.6312], ["O", "2i", 0.3517, 0.5542, 0.3815], ["O", "2i", 0.4653, 0.096, 0.1857], ["O", "2i", 0.4694, 0.2679, 0.9025]], "relaxed_in": "r²SCAN+U (U = 1.7 eV on Mn)", "starting_structure": "a calculated one from the Materials Project"}, "ground_state": {"method": "r²SCAN+U", "program": "our DFT code", "energy_above_hull_meV_per_atom": 16, "magnetic_order": "antiferromagnetic"}, "notes_on_the_results": {"notes": ["The rest of the states lies in shells that aren't named, such as most elements' outer s, or in no orbital, as between the atoms. At the conduction-band bottom it is so large that the named shells are a poor description. Most metals' empty p shells aren't projected on, so their neighbours' counts and shares take in part of that weight."]}, "run_times": {"this_property": ["Our DFT code, r²SCAN+U single point with density of states, 2 runs (52 atoms, 36 k-points, 378-point k-mesh for the density of states, spin-polarised): 5.4 to 7.5 min each on 16 vCPUs (AMD EPYC).", "Of these, the runs added for the analysis of the shells (methods run: r²SCAN+U) used 2.0 vCPU-hours.", "Of these, the runs added for the analysis of the band edges (methods run: r²SCAN+U) used 86 vCPU-minutes.", "A calculation may also rest on runs that weren't added for it."]}}